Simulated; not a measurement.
{"formula": "Rb2CaH2Cl2", "space_group": "I4/mmm", "property": "band gap", "method": {"name": "HSE06, without phonons or spin–orbit coupling, but for the values that name the coupling", "program": "dft"}, "notes": ["Coordinates of k are in the reciprocal axes of the conventional cell."], "structure": {"cell": {"a": 4.589, "c": 16.544}, "sites": [["Rb", "4e", 0, 0, 0.3625], ["Ca", "2a", 0, 0, 0], ["H", "4c", 0, 0.5, 0], ["Cl", "4e", 0, 0, 0.1647]], "relaxed_in": "r²SCAN+rVV10", "starting_structure": "a calculated one from the Alexandria database"}, "values": {"band_gap_eV": 5.02, "gap_type": "direct", "valence_top_at": "zone-boundary point k = (0.5, 0.5, 0)", "conduction_bottom_at": "zone-boundary point k = (0.5, 0.5, 0)", "least_direct_gap_eV": 5.02, "band_gap_with_spin_orbit_eV": 5.02}, "ground_state": {"method": "r²SCAN+rVV10", "program": "dft", "energy_above_hull_meV_per_atom": 58, "band_gap_eV": 4.24, "magnetic_order": "none"}, "notes_on_the_results": {"notes": ["Spin–orbit coupling doesn't change the gap in r²SCAN on this structure, and so is taken not to change HSE06's."], "on_the_method": {"known_error": "In our tests on ten ionic halides to which it gave 4 to 6 eV, HSE06 was 1.1 to 2.6 eV narrower than the measured band gap."}}, "run_times": {"this_property": ["HSE06 single point with band energies (7 atoms, 32 k-points, bands at 2 k-points): 12 s on 16 vCPUs (Intel Xeon).", "r²SCAN single point, 2 runs (7 atoms): 5 s (75 k-points) and 7 s (243 k-points) on 4 vCPUs (Intel Xeon).", "r²SCAN single point with band energies, 2 runs (7 atoms, 75 k-points): 7 s (bands at 4 k-points) and 13 s (bands at 55 k-points) on 4 vCPUs (Intel Xeon).", "r²SCAN+SOC single point with band energies (7 atoms, 75 k-points, with a search for the band edges over many further k-points): 9 s on 16 vCPUs (Intel Xeon).", "Together these used 7.7 vCPU-minutes.", "Of these, the runs added for a study of the band edges with spin–orbit coupling (methods run: r²SCAN, r²SCAN+SOC) used 4.5 vCPU-minutes.", "A calculation may also rest on runs that weren't added for it."]}}